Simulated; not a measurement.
{"title": "On bare rutile SnO₂(110), SOCl₂ hands one Cl to one Sn atom, while the rest of it bonds to an O atom", "sort": "barrier of a ligand's transfer to an oxide", "process": "A model of a step in thermal atomic layer etching. Materials and reagents are varied systematically, so this pair needn't be a known or workable etch.", "equation": "O* + SOCl₂ → O–SOCl* + Cl*", "notation": "A star marks what is bound to the surface. Each gas is the one written molecule, though some would condense or form dimers, as those of Al and Ga do strongly.", "surface": "bare rutile SnO₂(110). The reacting atom is one of the top Sn atoms, chosen for its low coordination. It starts with 5 O as neighbours. Only paths that hand the ligand to that atom were searched.", "series": [{"series": "On oxides, SOCl₂ hands one Cl to a metal atom, while the rest of it bonds to an O atom", "what_changes": "the surface", "here": "bare rutile SnO₂(110)"}, {"series": "On the (110) face of a rutile dioxide, SOCl₂ hands one Cl to a metal atom, while the rest of it bonds to an O atom", "what_changes": "the compound", "here": "SnO₂"}, {"series": "On bare rutile SnO₂(110), a reagent hands one Cl to one Sn atom, while the rest of it bonds to an O atom", "what_changes": "the reagent", "here": "SOCl₂"}], "method": {"slab": "The slab was cut from the bulk crystal, with 4 trilayers, of which the lowest 2 are held. Its back is bare and relaxed. For this record DFT relaxed all but the 72 held atoms of the slab's 144 (Sn₄₈O₉₆), in a periodic cell of 11.71 by 11.71 Å at 70° (1.29 nm²) that is 30 Å high.", "dft": "Plane-wave PAW DFT, with a cutoff of 540 eV (around which the plane waves fade out), the Γ point alone, Gaussian smearing of 0.02 eV and a dipole correction. Each gas is one molecule in a box, at the same cutoff. Structures were converged on r²SCAN+rVV10's own forces, to 0.03 eV/Å unless a doubt says otherwise, by our optimiser, in which a learned potential only chooses the next point. Each energy is then a single point with a search for lower electronic states, magnetic ones included. The values in HSE06-D3(BJ), rev-vdW-DF2, RPBE and ωB97M-V are such single points on r²SCAN+rVV10's structures, and not those methods' own minima or saddles. RPBE has no dispersion term, so can put a state that dispersion binds, as it does a large adsorbed molecule, far too high.", "search": "Paths were searched with the potential PET-MAD (PET-MAD-S 1.6, learned from r²SCAN without spin), with D3(BJ) added. From 16 choices of reacting atoms it relaxed 211 poses with the bonds half made, tried to climb from 38 of them to saddles, and drove the bonds from 20 other starts, and found 25 paths, repeats included. The choices were of these sorts: S goes to a bridging O that isn't bonded to that Sn atom; S goes to a bridging O of the same Sn atom. 3 of the lowest paths were then tried in DFT. The record gives one that runs downhill from the gas if there is one, and otherwise the lowest, preferring those without side reactions. Each saddle has a negative curvature in DFT, and was followed down on both sides. A lower path, or another reaction altogether, may exist. Any barrier between the gas and the path's start wasn't searched for in DFT.", "zero_point_terms": "They are harmonic, from the vibrations of 13 atoms at and around the reacting bonds, with all the others held.", "warnings": "The optimiser's points go through the program's interface for dynamics, which can warn of a trajectory's energy whenever the search jumps to an unrelated structure. A real change of electronic state at a given structure shows against its single point, and is then listed as a doubt."}, "known_errors": ["This sort of step hasn't been checked against measurements on surfaces.", "A search with twice the effort and another seed led DFT to a highest saddle or a product over 0.1 eV lower in 8 of 28 repeated cases (by up to 1.19 eV), and to another sort of outcome in 3. On bare oxides alone, it found a lower one in 4 of 7. A finer k-mesh changed 14 cases' energies by 0.003 eV on average (0.4% of their mean size), and by at most 0.01.", "Molecules and crystals passed our check of the changes between like cases, against measured or tabulated enthalpies, which include the vibrations that these energies lack. r²SCAN+rVV10's mean errors, with their shares of the enthalpies' mean size, were 0.17 eV (5%) for 19 sublimations of halides, 0.10 eV (9%) for 13 gaseous dimers and adducts, 0.31 eV (33%) for 9 gas reactions that each exchange two to four F for Cl (half of it from InF₃ alone) and 0.33 eV (35%) for 4 reactions that form gaseous acetylacetonates. In the first two groups its values mostly lie above the enthalpies. On r²SCAN+rVV10's structures the four shares were 4, 8, 50 and 52% in HSE06-D3(BJ); 11, 10, 39 and 46% in rev-vdW-DF2; 43, 42, 41 and 53% in RPBE; 4, 5, 35 and 24% in ωB97M-V.", "Energies are electronic ones, extrapolated to no smearing, with no zero-point, thermal or entropy terms and no spin–orbit coupling. They hold for this slab and coverage, and the slab's size wasn't varied for this case.", "Products in which the halogen has also taken the site of one of the surface's O weren't sought, so the series leave out the few that turned up. "], "doubts": ["Binding on this face changes with the number of layers. On the bare slab, split water is bound about 0.1 eV (6%) more weakly than with five or six.", "Some of these results are doubtful; see the notes after them."], "reacting_bonds": {"site_and_mechanism": "S goes to a bridging O that isn't bonded to that Sn atom", "bonds_to_form": ["Cl147–Sn116", "S145–O140"], "bonds_to_break": ["S145–Cl147"]}, "outcome": "One saddle was found on the path.", "values": [{"quantity": "barrier", "definition": "The energy of the saddle less that of the path's start.", "eV": {"r²SCAN+rVV10": 0.04, "HSE06-D3(BJ)": 0.1, "rev-vdW-DF2": 0.03, "RPBE": 0.13, "ωB97M-V": 0.13}, "agreement": "The slab's 4 methods with dispersion span 0.10 eV.", "zero_point_term_to_add_eV": {"r²SCAN+rVV10": -0.01}}, {"quantity": "saddle's energy from the gas", "definition": "The energy of the saddle less that of the reactants apart. It's negative where the saddle lies below the gas's level.", "eV": {"r²SCAN+rVV10": -0.99, "HSE06-D3(BJ)": -0.91, "rev-vdW-DF2": -0.85, "RPBE": 0.13, "ωB97M-V": -0.89}, "agreement": "The slab's 4 methods with dispersion agree on the sign, and span 0.14 eV, or 14% of r²SCAN+rVV10's value. RPBE, without dispersion, has the opposite sign to r²SCAN+rVV10.", "zero_point_term_to_add_eV": {"r²SCAN+rVV10": 0.01}}, {"quantity": "reverse barrier", "definition": "The energy of the saddle less that of the path's end.", "eV": {"r²SCAN+rVV10": 1.93, "HSE06-D3(BJ)": 2.17, "rev-vdW-DF2": 1.49, "RPBE": 1.29, "ωB97M-V": 2.36}, "agreement": "The slab's 4 methods with dispersion span 0.87 eV, or 45% of r²SCAN+rVV10's value.", "zero_point_term_to_add_eV": {"r²SCAN+rVV10": -0.04}}, {"quantity": "adsorption energy", "definition": "The energy of the path's start less that of the reactants apart. It's negative where the gas binds, before it reacts. Only places near the reacting sites were searched.", "eV": {"r²SCAN+rVV10": -1.03, "HSE06-D3(BJ)": -1.01, "rev-vdW-DF2": -0.87, "RPBE": 0.0, "ωB97M-V": -1.02}, "agreement": "The slab's 4 methods with dispersion agree on the sign, and span 0.16 eV, or 16% of r²SCAN+rVV10's value.", "zero_point_term_to_add_eV": {"r²SCAN+rVV10": 0.02}}, {"quantity": "reaction energy", "definition": "The energy of the path's end less that of the reactants apart. It's negative where the step releases energy. The product is the minimum in which this path ends, and may not be the lowest.", "eV": {"r²SCAN+rVV10": -2.92, "HSE06-D3(BJ)": -3.08, "rev-vdW-DF2": -2.34, "RPBE": -1.16, "ωB97M-V": -3.25}, "agreement": "The slab's 4 methods with dispersion agree on the sign, and span 0.91 eV, or 31% of r²SCAN+rVV10's value. RPBE, without dispersion, has the same sign as r²SCAN+rVV10.", "zero_point_term_to_add_eV": {"r²SCAN+rVV10": 0.05}}], "rate_constants": {"about": "log₁₀ of rates in s⁻¹ over one saddle at one site, by harmonic transition-state theory. Each takes its method's energies, and r²SCAN+rVV10's quantum vibrations of the atoms that the zero-point terms cover, with those under 50 cm⁻¹ raised to that. The spread is that of the methods with dispersion. It isn't the whole error, since tunnelling, other paths, anharmonic motion and the other atoms' entropy are left out. None is given where a barrier is too low for the theory, or from a molecule that the method binds by under 3kT. They haven't been checked against measurements, and aren't rates of growth or etching.", "tables": [{"of": "From the path's start over the saddle. The molecule can desorb instead, so this doesn't rank gases by how readily they react.", "rates": [{"celsius": 150, "log10_per_second": {"r²SCAN+rVV10": 11.9, "HSE06-D3(BJ)": 11.3, "rev-vdW-DF2": null, "RPBE": null, "ωB97M-V": 10.9}}, {"celsius": 250, "log10_per_second": {"r²SCAN+rVV10": 12.0, "HSE06-D3(BJ)": 11.5, "rev-vdW-DF2": null, "RPBE": null, "ωB97M-V": 11.2}}, {"celsius": 350, "log10_per_second": {"r²SCAN+rVV10": 12.1, "HSE06-D3(BJ)": 11.6, "rev-vdW-DF2": null, "RPBE": null, "ωB97M-V": 11.4}}]}, {"of": "Backwards from the path's end over the saddle.", "rates": [{"celsius": 150, "log10_per_second": {"r²SCAN+rVV10": -9.4, "HSE06-D3(BJ)": -12.3, "rev-vdW-DF2": -4.2, "RPBE": -1.8, "ωB97M-V": -14.5}, "spread_in_decades": 10.3}, {"celsius": 250, "log10_per_second": {"r²SCAN+rVV10": -5.0, "HSE06-D3(BJ)": -7.3, "rev-vdW-DF2": -0.8, "RPBE": 1.2, "ωB97M-V": -9.1}, "spread_in_decades": 8.3}, {"celsius": 350, "log10_per_second": {"r²SCAN+rVV10": -2.0, "HSE06-D3(BJ)": -4.0, "rev-vdW-DF2": 1.5, "RPBE": 3.2, "ωB97M-V": -5.5}, "spread_in_decades": 7.0}]}]}, "notes": ["A separate search over sites and conformers found no product of this equation alone that lies more than 0.05 eV below this path's.", "In the potential, 1 of the 25 paths that were found reached the product with no saddle."], "states": {"about": "All of these are r²SCAN+rVV10's, unless a key names another method. An atom's number is its place in the cell, and a bonded neighbour is any atom within about 1.3 times the sum of the covalent radii, which at a saddle can be a mere contact. Energies count from the surface before the step, with any arriving gas far away. An imaginary wavenumber is from DFT's curvature along a direction that the optimiser's model gave, so its size is a lower limit. A slab's gap and edges are those of the whole thin slab at its k-points, surface states and underside included, so they aren't the material's own. Where a molecule has no bound empty level, its LUMO is a state of its box. The dipole is the whole cell's, and is positive where its positive end is on top.", "in_order": [{"state": "the surface before the step", "is": "a minimum", "bonded_neighbours_Å": {"Sn116": "O104 1.98, O127 2.05, O128 2.05, O134 2.05, O133 2.05", "O140": "Sn121 1.98, Sn122 1.98"}, "bader_charges_e": {"Sn116": 2.53, "O140": -1.22}, "gap_eV": {"r²SCAN+rVV10": 1.44, "HSE06-D3(BJ)": 2.43}, "band_edges_from_the_vacuum_eV": {"r²SCAN+rVV10": {"highest_filled": -7.84, "lowest_empty": -6.4}, "HSE06-D3(BJ)": {"highest_filled": -8.65, "lowest_empty": -6.22}}, "dipole_e_Å": -0.02}, {"state": "the arriving gas", "is": "a molecule of SOCl₂", "lengths_Å": {"S145–Cl147": 2.09}, "bonded_neighbours_Å": {"S145": "O146 1.44, Cl147 2.09, Cl148 2.09", "Cl147": "S145 2.09"}, "bader_charges_e": {"S145": 1.76, "Cl147": -0.27}, "homo_lumo_gap_eV": {"r²SCAN+rVV10": 4.44, "HSE06-D3(BJ)": 5.38}}, {"state": "the path's start", "is": "a minimum", "energy_eV": -1.03, "lengths_Å": {"Cl147–Sn116": 2.63, "S145–O140": 2.65, "S145–Cl147": 2.36}, "bonded_neighbours_Å": {"Sn116": "O104 2.04, O128 2.06, O127 2.06, O134 2.06, O133 2.06, Cl147 2.63", "O140": "Sn121 2.00, Sn122 2.00", "S145": "O146 1.43, Cl148 2.04, Cl147 2.36", "Cl147": "S145 2.36, Sn116 2.63"}, "bader_charges_e": {"Sn116": 2.54, "O140": -1.24, "S145": 1.82, "Cl147": -0.37, "sum over the atoms from the gas": 0.09}, "gap_eV": {"r²SCAN+rVV10": 1.49, "HSE06-D3(BJ)": 2.48}, "dipole_e_Å": 0.29}, {"state": "the saddle", "is": "a saddle", "energy_eV": -0.99, "lengths_Å": {"Cl147–Sn116": 2.55, "S145–O140": 2.4, "S145–Cl147": 2.52}, "angles_deg": {"S145–Cl147–Sn116": 100, "Cl147–S145–O140": 107}, "imaginary_wavenumber_per_cm": 79, "bonded_neighbours_Å": {"Sn116": "O128 2.06, O127 2.06, O104 2.06, O133 2.08, O134 2.08, Cl147 2.55", "O140": "Sn121 2.02, Sn122 2.03", "S145": "O146 1.43, Cl148 2.04, Cl147 2.52", "Cl147": "S145 2.52, Sn116 2.55"}, "bader_charges_e": {"Sn116": 2.53, "O140": -1.2, "S145": 1.82, "Cl147": -0.43, "sum over the atoms from the gas": 0.03}, "gap_eV": {"r²SCAN+rVV10": 1.49, "HSE06-D3(BJ)": 2.38}, "dipole_e_Å": 0.23}, {"state": "the path's end", "is": "a minimum", "energy_eV": -2.92, "lengths_Å": {"Cl147–Sn116": 2.36, "S145–O140": 1.57, "S145–Cl147": 4.57}, "bonded_neighbours_Å": {"Sn116": "O127 2.07, O128 2.07, O134 2.11, O133 2.11, O104 2.11, Cl147 2.36", "O140": "S145 1.57, Sn121 2.29, Sn122 2.31", "S145": "O146 1.50, O140 1.57, Cl148 2.05", "Cl147": "Sn116 2.36"}, "bader_charges_e": {"Sn116": 2.52, "O140": -1.33, "S145": 2.19, "Cl147": -0.59, "sum over the atoms from the gas": 0.06}, "gap_eV": {"r²SCAN+rVV10": 1.44, "HSE06-D3(BJ)": 2.39}, "dipole_e_Å": 0.1, "other_bonds_since_the_reactants": "Sn119–O146 formed"}]}, "structures": {"about": "Positions in Å of the reacting groups and the atoms that hold them, with the vacuum along +z. The minima and saddles are r²SCAN+rVV10's. The slab is periodic in its plane, so two bonded atoms may be printed a cell apart.", "the path's start": "O104 12.41 4.58 15.38; Sn116 12.39 4.60 17.42; Sn119 16.25 -0.92 17.31; Sn121 13.00 0.92 17.66; Sn122 15.64 2.77 17.69; O127 10.34 4.69 17.49; O128 13.02 6.56 17.52; O133 11.79 2.63 17.58; O134 14.45 4.49 17.57; O140 14.30 1.86 18.86; S145 12.94 2.69 20.99; O146 12.17 2.59 22.19; Cl147 12.24 4.73 20.04; Cl148 14.81 3.34 21.49", "the saddle": "O104 12.41 4.57 15.40; Sn116 12.37 4.62 17.46; Sn119 16.25 -0.91 17.31; Sn121 12.99 0.91 17.64; Sn122 15.65 2.78 17.68; O127 10.32 4.69 17.43; O128 13.02 6.58 17.48; O133 11.79 2.64 17.61; O134 14.44 4.49 17.61; O140 14.34 1.79 18.87; S145 13.10 2.65 20.73; O146 12.48 2.14 21.91; Cl147 12.12 4.85 19.99; Cl148 14.87 3.50 21.28", "the path's end": "O104 12.41 4.58 15.44; Sn116 12.39 4.60 17.55; Sn119 16.23 -0.89 17.43; Sn121 12.90 0.86 17.48; Sn122 15.74 2.84 17.53; O127 10.32 4.67 17.49; O128 13.04 6.57 17.49; O133 11.81 2.58 17.48; O134 14.49 4.45 17.49; O140 14.47 1.57 18.98; S145 14.89 0.59 20.13; O146 15.80 -0.46 19.55; Cl147 12.48 4.46 19.90; Cl148 16.15 1.80 21.21"}, "notes_on_the_results": {"doubts": ["Another proposed path, which might be lower, came to nothing in DFT. It reacted in another way first.", "One of the potential's lowest adsorbed complexes reacted as DFT relaxed it, by this step or another, so there may be a way with no barrier."]}, "run_times": ["search for a molecule's low forms with the learned potential OrbMol-v2 (4 atoms): 10 s on 8 vCPUs (AMD EPYC).", "search for the step's paths with the learned potential PET-MAD and D3(BJ) (148 atoms): 2,441 s on 16 vCPUs (AMD EPYC).", "r²SCAN+rVV10 relaxation, with the learned potential PET-MAD choosing the steps, 8 runs (144 to 148 atoms): 53 to 269 s each on 16 vCPUs (AMD EPYC, Intel Xeon).", "r²SCAN+rVV10 single point, with a search for lower electronic states, 11 runs (144 to 148 atoms): 75 to 440 s each on 16 vCPUs (AMD EPYC, Intel Xeon).", "r²SCAN+rVV10 relaxation of a molecule in the DFT code, with the learned potential PET-MAD choosing the steps (4 atoms): 15 s on 8 vCPUs (AMD EPYC).", "r²SCAN+rVV10 single point of a molecule in the DFT code, with a search for lower electronic states (4 atoms): 20 s on 8 vCPUs (AMD EPYC).", "r²SCAN+rVV10 search for saddles and their ends in the DFT code, with the learned potential PET-MAD choosing the steps (148 atoms): 1,729 s on 16 vCPUs (AMD EPYC).", "search for the lowest product with the learned potential PET-MAD and D3(BJ) (148 atoms): 620 s on 16 vCPUs (AMD EPYC).", "rev-vdW-DF2 single point of a molecule in the DFT code, with a search for lower electronic states (4 atoms): 13 s on 8 vCPUs (AMD EPYC).", "RPBE single point of a molecule in the DFT code, with a search for lower electronic states (4 atoms): 8 s on 8 vCPUs (AMD EPYC).", "HSE06-D3(BJ) single point of a molecule in the DFT code, with a search for lower electronic states (4 atoms): 15 s on 8 vCPUs (AMD EPYC).", "ωB97M-V single point of a molecule in the DFT code, with a search for lower electronic states (4 atoms): 36 s on 8 vCPUs (AMD EPYC).", "rev-vdW-DF2 single point, with a search for lower electronic states (144 atoms): 103 s on 16 vCPUs (AMD EPYC).", "RPBE single point, with a search for lower electronic states (144 atoms): 126 s on 16 vCPUs (Intel Xeon).", "HSE06-D3(BJ) single point, with a search for lower electronic states (144 atoms): 645 s on 16 vCPUs (Intel Xeon Platinum 8488C).", "ωB97M-V single point, with a search for lower electronic states (144 atoms): 1,552 s on 16 vCPUs (Intel Xeon Platinum 8488C).", "rev-vdW-DF2 single points on 3 structures in the DFT code, with a search for lower electronic states (148 atoms): 322 s on 16 vCPUs (AMD EPYC).", "RPBE single points on 3 structures in the DFT code, with a search for lower electronic states (148 atoms): 151 s on 16 vCPUs (AMD EPYC).", "HSE06-D3(BJ) single points on 3 structures in the DFT code, with a search for lower electronic states (148 atoms): 1,458 s on 16 vCPUs (Intel Xeon).", "ωB97M-V single points on 3 structures in the DFT code, with a search for lower electronic states (148 atoms): 7,952 s on 16 vCPUs (Intel Xeon).", "r²SCAN+rVV10 force constants by finite differences in the DFT code, 4 runs (144 to 148 atoms): 928 to 2,053 s each on 16 vCPUs (AMD EPYC, Intel Xeon, Intel Xeon 6975P-C).", "r²SCAN+rVV10 force constants by finite differences in the DFT code (4 atoms): 59 s on 8 vCPUs (AMD EPYC)."]}